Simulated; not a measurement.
{"formula": "Ca2TaN3", "space_group": "Cmc2_1", "property": "Bader charges", "method": {"name": "r²SCAN, with Bader's analysis of the density", "program": "our DFT code", "known_error": "In our tests on over 100 crystals, our DFT code's and VASP's mean charges of an element differed by 0.01 e in the median, and by about 0.3 e at most, in perchlorates, where our DFT code's match a calculation with all the electrons."}, "notes": ["Sites are numbered by element in the order of the structure's list, and are given only where an element's atoms differ by 0.05 e or more.", "A Bader charge is not an oxidation state: in a salt it's usually smaller, and in an alloy it also counts how the atoms share the space.", "Our own script averages the atoms' charges, and gives any maximum of the density on a bond between two like atoms of a non-metal or metalloid to those atoms.", "The values leave out spin–orbit coupling.", "The remaining notes are on the crystal's structure and ground state.", "The gap in r²SCAN is typically 20 to 30% too narrow, by our tests."], "caution": "The crystal's structure or ground state is in some doubt; see the notes after the results.", "values": {"mean_charges_e": {"Ca": 1.47, "Ta": 2.4, "N": -1.78}, "charges_of_unlike_sites_e": {"N1": -1.73, "N2": -1.81}, "mean_basin_volumes_Å3": {"Ca": 12.5, "Ta": 11.3, "N": 16.4}}, "structure": {"cell": {"a": 9.737, "b": 6.186, "c": 5.676}, "sites": [["Ca", "8b", 0.1657, 0.1465, 0], ["Ta", "4a", 0, 0.3999, 0.4429], ["N", "4a", 0, 0.1096, 0.3423], ["N", "8b", 0.1422, 0.4676, 0.725]], "relaxed_in": "r²SCAN", "starting_structure": "a calculated one from the Open Quantum Materials Database"}, "ground_state": {"method": "r²SCAN", "program": "our DFT code", "energy_above_hull_meV_per_atom": 49, "magnetic_order": "none"}, "notes_on_the_results": {"notes": ["The remaining notes are on the crystal's structure and ground state.", "The crystal lies 49 meV per atom above another structure of this formula, one built by analogy with a form of Mg₂TaN₃, in space group Cmc2_1 too but with its atoms arranged differently."]}, "run_times": {"this_property": ["Our DFT code, r²SCAN single point with Bader charges (12 atoms, 240 k-points): 14 s on 4 vCPUs (AMD EPYC)."]}}